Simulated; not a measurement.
{"material": "amorphous Al₅₈Y₄₂ oxide", "family": "amorphous high-κ oxides", "design": {"base": "Al", "second": "Y", "second_percent": 42, "third": null, "third_percent": 0, "fourth": null, "fourth_percent": 0, "nitrogen": 0}, "nominal_atomic_percent": {"Al": 23.2, "O": 60.0, "Y": 16.8}, "method": "One cell of this glass, which learned potentials quenched from the melt and DFT then relaxed. One cell's values scatter about the glass's. Springs kept the hot anions from pairing. So fast a quench leaves more disorder than a real glass has, and the composition may really crystallise or unmix. VASP then calculated the cells in r²SCAN+rVV10 at one k-point, without spin. A cell counts as relaxed if no force is over 0.15 eV/Å. A learned potential proposes how the ions follow a strain or a field, and directions in which it slides are pinned. That can leave one cell's modulus a fifth too high. The moduli are Voigt's averages, an upper bound. Neighbours are counted within 1.32 times the cation's usual distance to its three nearest anions, and their means are over the cations. The mean bond length averages each kind of bond's median. The formation energy is from the elements' crystals and molecules, whose runs had their own cutoff and k-meshes, with no correction. The electrons' responses are plain r²SCAN's. The spectrum is of independent electrons on a finer mesh, with the empty bands raised by HSE06's shift. Tauc's line is fitted where α is 30,000 to 200,000 per cm, and no gap is given where it ends well below the cells' lowest transitions. The index is at 633 nm, from ε∞ in a finite field, with that spectrum's dispersion.", "check_against_measurements": {"summary": "Against measurements on dense films and bulk glasses of oxides and oxynitrides, this method's mean error, and its root-mean-square error in a change, were: density 1% low and 5% (45 cases); Young's modulus 18% low and 21% (29 cases); index 1% high and 3% (34 cases); dielectric constant κ 3% low and 37% (76 cases); Tauc gap 13% low and 23% (31 cases, and 1 with no value). Over amorphous materials of all sorts, they were 1% high and 2% for 50 bond lengths, and 1% high and 13% for 53 coordination numbers. No formation energy or thermal conductivity was compared.", "properties": {"density": {"bar": "met", "least_change_taken_as_resolved": "12%"}, "Young's modulus": {"bar": "missed, with an error in a change of 21% (23% among films), against a bar of 11% and 64% for predicting no change", "least_change_taken_as_resolved": "26%"}, "refractive index": {"bar": "missed, with an error in a change of 4.1% among films, against a bar of 3.5% and 19% for predicting no change", "least_change_taken_as_resolved": "7%"}, "dielectric constant κ": {"bar": "missed, with an error in a change of 37% (45% among films), against a bar of 15% and 90% for predicting no change", "least_change_taken_as_resolved": "57%"}, "Tauc gap": {"bar": "missed, with an error in a change of 23%, against a bar of 9% and 39% for predicting no change", "least_change_taken_as_resolved": "26%"}, "mean bond length": {"bar": "missed, with an error in a change of 2.7% among films, against a bar of 2% and 22% for predicting no change", "least_change_taken_as_resolved": "4%"}, "mean coordination number": {"bar": "missed, with an error in a change of 13% (15% among films), against a bar of 10% and 69% for predicting no change", "least_change_taken_as_resolved": "17%"}}}, "atoms_in_the_cell": {"Al": 23, "O": 60, "Y": 17}, "density_g_per_cm3": 4.056, "youngs_modulus_gpa": 132.106, "mean_coordination": 5.175, "mean_bond_length_angstrom": 2.056, "formation_energy_ev_per_atom": -3.523, "bulk_modulus_gpa": 114.507, "shear_modulus_gpa": 50.51, "failures": [], "structure_from_the_learned_potential": {"cubic_cell_side_angstrom": 10.827, "positions_angstrom": {"Al": [[2.141, 3.372, 3.59], [2.943, 6.121, 3.726], [4.311, 4.184, 7.942], [1.372, 6.031, 8.888], [0.259, 4.459, 0.878], [8.146, 3.141, 5.91], [4.589, 9.756, 1.5], [6.766, 4.327, 10.014], [4.359, 1.566, 3.006], [3.483, 9.032, 4.38], [8.368, 4.588, 3.813], [7.568, 0.179, 9.882], [9.335, 9.644, 6.397], [3.512, 6.669, 6.578], [5.761, 7.852, 3.286], [7.672, 9.949, 2.003], [9.205, 5.814, 8.925], [0.351, 5.546, 3.268], [1.49, 0.855, 8.998], [5.441, 6.612, 9.883], [7.564, 8.255, 8.266], [6.177, 1.481, 8.012], [3.092, 4.953, 10.51]], "O": [[7.254, 7.026, 3.591], [1.546, 5.056, 4.572], [3.323, 9.224, 2.628], [1.493, 2.413, 5.0], [5.183, 0.232, 7.135], [2.712, 1.963, 2.589], [2.485, 1.284, 10.37], [3.122, 7.361, 4.986], [8.337, 4.326, 9.298], [7.392, 0.234, 3.317], [4.551, 1.18, 4.692], [3.671, 8.126, 7.459], [1.435, 5.45, 10.798], [6.162, 8.917, 1.848], [0.799, 9.439, 0.971], [2.393, 10.515, 8.041], [9.699, 5.63, 4.277], [9.732, 3.154, 6.589], [5.08, 2.702, 8.641], [3.858, 3.823, 0.667], [6.462, 3.066, 0.345], [7.896, 1.462, 8.704], [7.97, 0.346, 0.743], [3.869, 9.283, 0.01], [4.973, 0.623, 1.665], [8.983, 8.777, 1.98], [7.385, 4.675, 5.318], [8.366, 6.758, 7.701], [0.878, 3.919, 2.464], [9.28, 7.01, 10.207], [6.003, 7.977, 8.999], [5.509, 5.09, 8.995], [10.727, 0.421, 2.963], [5.267, 9.034, 4.523], [6.711, 2.25, 6.362], [8.203, 9.479, 9.352], [10.011, 8.553, 5.133], [7.654, 8.971, 6.595], [4.517, 6.676, 2.838], [1.812, 6.306, 7.11], [1.533, 6.891, 2.775], [10.54, 2.961, 0.202], [10.756, 5.066, 8.481], [10.438, 9.379, 7.707], [10.786, 0.52, 9.834], [3.907, 6.498, 10.707], [5.836, 0.355, 9.627], [7.644, 4.562, 2.272], [8.905, 0.377, 5.817], [1.3, 7.748, 9.39], [5.658, 2.838, 3.063], [6.573, 5.89, 0.237], [3.673, 4.413, 3.621], [2.798, 4.704, 8.797], [1.082, 2.129, 7.871], [10.176, 5.701, 1.723], [4.647, 5.374, 6.545], [8.672, 2.839, 4.102], [2.249, 9.947, 5.242], [3.497, 3.186, 6.608]], "Y": [[1.206, 4.04, 6.64], [8.337, 6.702, 1.377], [0.91, 1.137, 1.095], [5.159, 3.608, 5.197], [0.048, 9.109, 3.039], [7.523, 2.156, 2.09], [10.333, 1.537, 4.742], [8.378, 6.983, 5.466], [3.006, 1.041, 6.264], [1.521, 8.653, 7.001], [5.354, 4.76, 1.933], [6.535, 10.783, 5.331], [4.422, 9.626, 8.747], [10.335, 9.06, 9.949], [4.532, 1.896, 10.673], [9.833, 2.576, 8.9], [2.323, 7.873, 0.744]]}}, "structure_relaxed_by_dft": {"cubic_cell_side_angstrom": 10.818, "positions_angstrom": {"Al": [[2.138, 3.368, 3.584], [2.948, 6.111, 3.719], [4.31, 4.184, 7.934], [1.37, 6.024, 8.883], [0.255, 4.455, 0.875], [8.142, 3.136, 5.91], [4.584, 9.747, 1.498], [6.751, 4.318, 9.997], [4.361, 1.566, 3.003], [3.468, 9.022, 4.374], [8.371, 4.584, 3.81], [7.562, 0.18, 9.875], [9.315, 9.639, 6.392], [3.501, 6.663, 6.569], [5.759, 7.846, 3.288], [7.666, 9.94, 2.003], [9.194, 5.8, 8.917], [0.357, 5.541, 3.263], [1.488, 0.849, 8.986], [5.434, 6.615, 9.879], [7.553, 8.243, 8.258], [6.174, 1.485, 8.007], [3.09, 4.948, 10.504]], "O": [[7.254, 7.022, 3.589], [1.558, 5.045, 4.561], [3.319, 9.218, 2.624], [1.503, 2.41, 4.993], [5.174, 0.24, 7.132], [2.711, 1.959, 2.585], [2.487, 1.276, 10.353], [3.113, 7.354, 4.979], [8.325, 4.315, 9.286], [7.391, 0.231, 3.322], [4.548, 1.175, 4.687], [3.664, 8.115, 7.452], [1.43, 5.442, 10.781], [6.156, 8.909, 1.851], [0.796, 9.45, 0.972], [2.388, 10.5, 8.029], [9.705, 5.624, 4.281], [9.733, 3.155, 6.583], [5.086, 2.712, 8.642], [3.856, 3.819, 0.671], [6.454, 3.067, 0.351], [7.891, 1.46, 8.694], [7.968, 0.347, 0.745], [3.866, 9.271, 0.007], [4.973, 0.62, 1.665], [8.978, 8.771, 1.976], [7.384, 4.67, 5.313], [8.36, 6.749, 7.694], [0.874, 3.914, 2.459], [9.27, 6.997, 10.196], [5.993, 7.974, 8.989], [5.499, 5.096, 8.985], [10.705, 0.434, 2.961], [5.253, 9.025, 4.524], [6.703, 2.25, 6.36], [8.19, 9.467, 9.344], [9.995, 8.559, 5.123], [7.638, 8.961, 6.588], [4.52, 6.665, 2.841], [1.8, 6.299, 7.101], [1.547, 6.874, 2.762], [10.526, 2.956, 0.198], [10.746, 5.056, 8.477], [10.415, 9.365, 7.702], [10.774, 0.518, 9.815], [3.897, 6.495, 10.694], [5.831, 0.356, 9.617], [7.648, 4.56, 2.267], [8.892, 0.386, 5.824], [1.296, 7.741, 9.385], [5.66, 2.832, 3.064], [6.567, 5.886, 0.234], [3.678, 4.403, 3.614], [2.797, 4.709, 8.787], [1.089, 2.114, 7.847], [10.175, 5.705, 1.722], [4.639, 5.371, 6.533], [8.665, 2.834, 4.103], [2.233, 9.935, 5.235], [3.501, 3.181, 6.608]], "Y": [[1.208, 4.033, 6.633], [8.328, 6.697, 1.374], [0.907, 1.126, 1.091], [5.164, 3.608, 5.193], [0.048, 9.118, 3.043], [7.528, 2.155, 2.088], [10.33, 1.537, 4.748], [8.371, 6.97, 5.465], [3.001, 1.04, 6.263], [1.508, 8.647, 6.997], [5.361, 4.751, 1.934], [6.521, 10.773, 5.329], [4.408, 9.621, 8.736], [10.32, 9.055, 9.944], [4.529, 1.892, 10.665], [9.828, 2.57, 8.882], [2.313, 7.872, 0.736]]}}, "run_times": ["melt and quench on the learned potential PET-MAD-S 1.6 (with VASP's single points, to correct its pressure), 6 runs (100 atoms): 6,249 to 8,430 s each on 4 vCPUs (AMD EPYC).", "r²SCAN+rVV10 relaxation in VASP, 6 runs (100 atoms): 242 to 537 s each on 16 vCPUs (AMD EPYC, Intel Xeon).", "r²SCAN response to a field in VASP, 4 runs (100 atoms): 1,150 to 1,822 s each on 16 vCPUs (AMD EPYC, Intel Xeon).", "r²SCAN+rVV10 force constants in VASP, 4 runs (100 atoms): 455 to 550 s each on 16 vCPUs (AMD EPYC, Intel Xeon).", "r²SCAN+rVV10 elastic constants in VASP, 6 runs (100 atoms): 801 to 1,036 s each on 16 vCPUs (AMD EPYC, Intel Xeon).", "HSE06 levels in VASP, 4 runs (100 atoms): 173 to 288 s each on 16 vCPUs (AMD EPYC, Intel Xeon).", "r²SCAN optical spectrum in VASP, 4 runs (100 atoms): 655 to 1,086 s each on 16 vCPUs (AMD EPYC)."]}